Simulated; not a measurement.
{"formula": "MgHfO3", "space_group": "R3c", "property": "spin–orbit splittings at the band edges", "method": {"name": "r²SCAN with spin–orbit coupling", "program": "dft", "known_error": "In our tests on 11 semiconductors with no atom heavier than tellurium, r²SCAN's split-off energies were typically 5% under the measured ones (in Carrier and Wei, arXiv:cond-mat/0403409), while its gaps are usually too narrow, and its spin splittings have had only one test against measurement (Sakano et al., arXiv:1205.3005)."}, "notes": ["The bands, and so the gap, were made self-consistent with spin–orbit coupling, with no atom moved.", "Coordinates of k are in the reciprocal axes of the conventional cell.", "The remaining notes are on the crystal's structure and ground state.", "The gap in r²SCAN is typically 20 to 30% too narrow, by our tests."], "values": {"r²SCAN_gap_without_the_coupling_eV": 5.91, "r²SCAN_gap_with_the_coupling_eV": 5.83, "valence_top_at": "near k = (0, 0, 0.34)", "conduction_bottom_at": "near k = (0.33, 0.33, 0)", "valence_spin_splitting_meV": 4, "conduction_spin_splitting_meV": 48}, "structure": {"cell": {"a": 5.263, "c": 14.209}, "sites": [["Mg", "6a", 0, 0, 0], ["Hf", "6a", 0, 0, 0.2107], ["O", "18b", 0.0346, 0.3617, 0.2741]], "relaxed_in": "r²SCAN", "starting_structure": "a calculated one, made by putting other elements into a structure from the Materials Project or the Crystallography Open Database and relaxing it with the learned potential PET-OMat"}, "ground_state": {"method": "r²SCAN", "program": "dft", "energy_above_hull_meV_per_atom": 32, "magnetic_order": "none"}, "notes_on_the_results": {"notes": ["Without the coupling, neither edge is a threefold level that lies clear of the other bands, so no split-off energy is given.", "Spins at the valence edge: the band's two branches lie 3.6 meV apart. The edge lies 0.152 Å⁻¹ from Γ, where time reversal makes them meet, and 5.4 meV higher than the band there. That is more than the splitting, so the edge has been moved by something else, and no Rashba coefficient describes it.", "Spins at the conduction edge: the band's two branches lie 48 meV apart. The edge is a valley away from the k-points at which time reversal makes them meet, so it has no Rashba coefficient. Of such points the band comes nearest to the edge at Γ, 49 meV higher, near which its branches part by 2αk, with α of 0.17 eV Å across [0 0 1] and next to nothing along it."]}, "run_times": {"this_property": ["r²SCAN+SOC single point with band energies (10 atoms, 108 k-points, with a search for the band edges): 43 s on 16 vCPUs (AMD EPYC)."]}}